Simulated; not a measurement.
{"formula": "Cs4CdSb2", "space_group": "R-3m", "property": "refractive index and optical absorption", "method": {"name": "r²SCAN+rVV10 by independent particles, moved to HSE06's gap, without excitons, local fields, phonons or spin–orbit coupling", "program": "dft", "known_error": "In our tests on 54 crystals with direct gaps over 1.2 eV, it missed the refractive index measured below the gap by 3% on average, while Abbe numbers were about a quarter too high, and absorption near the edge was often only half the measured."}, "notes": ["If p, d or f levels of Sb form a band edge, spin–orbit coupling mixes them, which can brighten a weak or forbidden transition, though not one that parity forbids, and can shrink the spread between polarisations.", "The onsets share the error of HSE06's gap. In our tests on 150 semiconductors to which it gave 1 to 4 eV, HSE06 missed the measured gap by 0.3 eV on average, and was up to about 1 eV too narrow in ionic ones.", "The remaining notes are on the crystal's structure and ground state.", "Without spin–orbit coupling, a narrow gap in r²SCAN+rVV10 of a compound of Sb, Te, Hg or Tl can be too wide as well as too narrow."], "caution": "Some of these results are doubtful; see the notes after them.", "values": {"refractive_index_at_long_wavelengths": 2.36, "electronic_permittivity": 5.59, "refractive_index_at_589_nm": 3.13, "refractive_index_at_589_nm_by_polarisation": {"across c": 2.69, "along c": 3.86}, "birefringence_at_long_wavelengths": 0.49, "birefringence_at_589_nm": 1.171, "abbe_number": null, "onset_of_direct_absorption_at_1_per_μm_eV": 1.98, "onset_above_band_gap_eV": 0.62, "onset_of_direct_absorption_at_10_per_μm_eV": 2.3, "direct_absorption_at_589_nm_per_μm": 1.7, "efficiency_of_an_ideal_solar_cell_0.5_μm_thick_by_direct_absorption_percent": 14.7}, "structure": {"cell": {"a": 6.508, "c": 30.987}, "sites": [["Cs", "6c", 0, 0, 0.2078], ["Cs", "6c", 0, 0, 0.3778], ["Cd", "3a", 0, 0, 0], ["Sb", "6c", 0, 0, 0.0855]], "relaxed_in": "r²SCAN+rVV10", "starting_structure": "a calculated one from the Open Quantum Materials Database"}, "ground_state": {"method": "r²SCAN+rVV10", "program": "dft", "energy_above_hull_meV_per_atom": 0, "magnetic_order": "none"}, "notes_on_the_results": {"notes": ["Every transition is moved up by 0.33 eV, which makes the least direct gap 1.60 eV, as in HSE06. The band gap in HSE06 is 1.36 eV, and without phonons nothing is absorbed between the two.", "The transition across r²SCAN+rVV10's least direct gap, at Γ, is forbidden or nearly so: its Kane energy 2|p|²/m is under 0.01 eV. The first transition at that point whose mean Kane energy is 1 eV or more lies 0.54 eV higher.", "Direct absorption that is under 1 per μm, but can still matter in a thick piece, begins at the least direct gap of 1.60 eV.", "Some polarisation reaches 1 per μm at 1.95 eV, and at 2.14 eV all of them do, a spread of 0.19 eV. By axis, it is first reached at 1.95 eV across c and 2.14 eV along c.", "Up to 9 eV, the mean ε₂, smoothed by 0.1 eV, has peaks of 11 at 2.6 eV, 7.8 at 3.8 eV and 5.2 at 5.3 eV.", "Light of 589 nm lies above the direct gap, so the index there is the real part of a complex one, which we haven't tested and which can change fast with the wavelength. The mean index rises by 0.7792 from 656 to 486 nm, for an Abbe number of 2.7, which doesn't count, since the crystal absorbs at or near those wavelengths.", "Sunlight (AM1.5G) offers 34.4 mA/cm² above the band gap of 1.36 eV, of which a film 500 nm thick on a mirror, with no reflection at its front, absorbs 15.3 by direct transitions. With only the radiative loss of a perfect absorber with that gap, a film's efficiency would be 14.7%.", "Spin–orbit coupling, which is left out, narrows the least direct gap by 0.17 eV, and may move the onsets by as much. The absorption at 589 nm could then be much stronger."]}, "run_times": {"this_property": ["HSE06 single point with band energies (7 atoms, 49 k-points, bands at 3 k-points): 33 s on 16 vCPUs (Intel Xeon).", "r²SCAN+rVV10 single point with independent-particle optics (7 atoms, 49 k-points, 104 bands, k·p interpolation between the k-points): 56 s on 4 vCPUs (Intel Xeon).", "r²SCAN+rVV10 single point with independent-particle optics (7 atoms, 49 k-points, 1 k-point for the optics, 15 empty bands): 33 s on 4 vCPUs (Intel Xeon).", "Together these used 15 vCPU-minutes."]}}